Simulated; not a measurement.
{"formula": "Fr4KLiGa2F12", "space_group": "R-3m", "property": "refractive index and optical absorption", "method": {"name": "r²SCAN by independent particles, moved to HSE06's gap, without excitons, local fields, phonons or spin–orbit coupling", "program": "dft", "known_error": "In our tests on 54 crystals with direct gaps over 1.2 eV, it missed the refractive index measured below the gap by 3% on average, while Abbe numbers were about a quarter too high, and absorption near the edge was often only half the measured."}, "notes": ["The onsets rest on HSE06's gap, which is too narrow in such halides, and leave out excitons, which lower a real edge and so take back part of that error. In our tests on five, that gap lay from 1.5 eV under the measured edge of absorption to 0.3 above it.", "The remaining notes are on the crystal's structure and ground state.", "Nearly all the compounds of Fr from which the hull is built are copies of like elements' compounds, so a missing competing phase is likelier than usual.", "The gap of a halide in r²SCAN is typically 25 to 35% too narrow, by our tests.", "With spin–orbit coupling a gap in r²SCAN is usually too narrow, so it needn't be nearer the real one than the gap without."], "caution": "Some of these results are doubtful; see the notes after them.", "structure": {"cell": {"a": 6.424, "c": 30.689}, "sites": [["Fr", "6c", 0, 0, 0.133], ["Fr", "6c", 0, 0, 0.2863], ["K", "3a", 0, 0, 0], ["Li", "3b", 0, 0, 0.5], ["Ga", "6c", 0, 0, 0.4156], ["F", "18h", 0.1342, 0.8658, 0.4553], ["F", "18h", 0.1411, 0.8589, 0.6183]], "relaxed_in": "r²SCAN", "starting_structure": "a guess, made by putting other elements into another crystal's structure, with its cell estimated from like compounds, by learned potentials and a fit to DFT's volumes"}, "values": {"refractive_index_at_long_wavelengths": 1.53, "electronic_permittivity": 2.33, "refractive_index_at_589_nm": 1.53, "birefringence_at_long_wavelengths": 0.0, "birefringence_at_589_nm": 0.0, "abbe_number": 90, "onset_of_direct_absorption_at_1_per_μm_eV": 8.33, "onset_above_band_gap_eV": 0.22, "onset_of_direct_absorption_at_10_per_μm_eV": 9.03, "direct_absorption_at_589_nm_per_μm": 0, "efficiency_of_an_ideal_solar_cell_0.5_μm_thick_by_direct_absorption_percent": 0.0}, "ground_state": {"method": "r²SCAN", "program": "dft", "energy_above_hull_meV_per_atom": 0, "magnetic_order": "none"}, "notes_on_the_results": {"notes": ["Every transition is moved up by 1.26 eV, which makes the least direct gap 8.18 eV, as in HSE06. The band gap in HSE06 is 8.12 eV, and without phonons nothing is absorbed between the two.", "The transition across r²SCAN's least direct gap, at Γ, is forbidden or nearly so: its Kane energy 2|p|²/m is under 0.01 eV. The first transition at that point whose mean Kane energy is 1 eV or more lies 0.04 eV higher.", "Some polarisation reaches 1 per μm at 8.27 eV, and at 8.49 eV all of them do, a spread of 0.22 eV. By axis, it is first reached at 8.27 eV across c and 8.49 eV along c.", "Up to 15 eV, the mean ε₂, smoothed by 0.1 eV, has a peak of 2.5 at 12.4 eV.", "Spin–orbit coupling, which is left out, narrows the least direct gap by 0.46 eV, and may move the onsets by as much."]}, "run_times": {"this_property": ["HSE06 single point with band energies (20 atoms, 16 k-points, bands at 3 k-points): 24 s on 32 vCPUs (Intel Xeon).", "r²SCAN single point with independent-particle optics, 2 runs (20 atoms, 49 k-points): 38 s (1 k-point for the optics, 53 empty bands) and 10 min (83 empty bands, k·p interpolation between the k-points) on 4 vCPUs (Intel Xeon).", "Together these used 57 vCPU-minutes."]}}